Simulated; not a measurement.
{"formula": "Mo2Co5Rh", "space_group": "Amm2", "property": "relaxed structure and formation energy", "method": {"name": "r²SCAN", "program": "dft", "known_error": "On magnetic metals in our tests, it missed measured formation enthalpies by 0.08 eV per atom and volumes by 2% on average. Its competing phases and elements may have used any of our builds. Put on one zero, their energies agreed within 0.13 meV per atom in nine of ten, but about one magnetic run in fifty ended in another state."}, "notes": ["A learned potential took the relaxation's first steps, and DFT finished it. No distortion of lower symmetry was looked for, except any that an order of spins or orbitals brings, so the crystal may be unstable against one.", "The hull is built from a list of measured and predicted phases of these elements, in the same method. Most of those were relaxed by a learned potential and then loosely by DFT, which in a few left the potential's cell as it was.", "In our tests the cohesive energies of 22 transition metals missed by 0.4 eV per atom on average, and a compound carries its elements' errors in proportion.", "The states at the Fermi level are averaged over about 0.1 eV.", "A label such as Mo1 counts that element's sites, in the structure's order.", "The formation energy is relative to bcc Mo, ferromagnetic fcc Co (lower in r²SCAN than its usual form) and fcc Rh.", "Our list of phases has no other structure of this formula, so none was compared.", "r²SCAN puts the magnetic metals Cr, Fe and Co too low in energy beside many of their compounds, so one that has been made can seem unstable, most of all where that element is among its competing phases. In our tests, the formation energies of CoSb, Co₂P, Zr₂Co, HfCo₂, FeGe, FeSi and Cr₃Si lay about 0.1 to 0.2 eV per atom above measured ones, but those of Pt's alloys with Cr or Fe (CrPt₃, FePt, FePt₃ and Fe₃Pt) lay about as far below.", "r²SCAN can give a metal moments that are too large, or that the real one lacks, and can choose the wrong order."], "structure": {"cell": {"a": 4.174, "b": 5.228, "c": 8.829}, "sites": [["Mo", "2a", 0, 0, 0], ["Mo", "2b", 0.5, 0, 0.3286], ["Co", "2a", 0, 0, 0.4999], ["Co", "4d", 0, 0.2474, 0.2413], ["Co", "4e", 0.5, 0.2454, 0.5798], ["Rh", "2b", 0.5, 0, 0.8232]], "relaxed_in": "r²SCAN", "before_relaxation": {"source": "a calculated one from the Open Quantum Materials Database", "space_group": "Amm2", "cell": {"a": 4.125, "b": 5.214, "c": 8.931}, "sites": [["Mo", "2a", 0, 0, 0], ["Mo", "2b", 0.5, 0, 0.3265], ["Co", "2a", 0, 0, 0.4966], ["Co", "4d", 0, 0.2493, 0.2385], ["Co", "4e", 0.5, 0.2444, 0.5772], ["Rh", "2b", 0.5, 0, 0.8198]]}}, "values": {"formation_energy_eV_per_atom": 0.057, "energy_above_hull_meV_per_atom": 105, "cohesive_energy_eV_per_atom": 4.98, "band_gap_eV": 0.0, "states_at_fermi_level_per_eV_per_atom": 0.58, "unenhanced_sommerfeld_coefficient_mJ_per_K2_per_mol_of_atoms": 1.36, "density_g_per_cm3": 10.16, "volume_Å3_per_atom": 12.04, "magnetic_order": "antiferromagnetic", "kind_of_order_is_decided_in_this_method": true, "net_moment_μB_per_formula_unit": 0.0, "dimensions_of_bonding": 3, "is_polar": true, "nearest_neighbours_Å": {"Mo–Co": 2.49, "Co–Rh": 2.5, "Co–Co": 2.51}, "neighbours": {"Mo1": "10 Co at 2.49 to 2.64 Å and 2 Rh at 2.61 Å [anticuboctahedron]", "Mo2": "10 Co (2 at 2.56, 6 at 2.57 and 2 at 2.58 Å) and 2 Rh at 2.61 Å [anticuboctahedron]", "Co1": "8 Co (2 at 2.51, 4 at 2.55 and 2 at 2.62 Å) and 4 Mo (2 at 2.58 and 2 at 2.61 Å) [anticuboctahedron]", "Co2": "4 Mo (1 at 2.49, 2 at 2.57 and 1 at 2.64 Å), 6 Co at 2.51 to 2.64 Å and 2 Rh at 2.57 Å [anticuboctahedron]", "Co3": "2 Rh at 2.50 and 2.63 Å, 6 Co at 2.53 to 2.66 Å and 4 Mo (1 at 2.56 and 3 at 2.57 Å) [anticuboctahedron]", "Rh": "8 Co (2 at 2.50, 4 at 2.57 and 2 at 2.63 Å) and 4 Mo at 2.61 Å [anticuboctahedron]"}, "shortest_distances_of_other_pairs_Å": {"Mo–Mo": 3.57}, "lowest_mixture_of_other_formulas": [{"formula": "Co", "share_of_atoms": 0.625}, {"formula": "MoRh2", "space_group": "Pnma", "share_of_atoms": 0.188, "formation_energy_eV_per_atom": -0.256, "structure_is_from": "Alexandria"}, {"formula": "Mo", "share_of_atoms": 0.188}], "energy_above_that_mixture_meV_per_atom": 105}, "run_times": {"relaxation_and_ground_state": ["The learned potential PET-OMat, first guess at the structure, which DFT may not use (8 atoms): 8 s on 4 vCPUs (Intel Xeon).", "r²SCAN single point, 2 runs (8 atoms, spin-polarised): 37 s (90 k-points) and 2.7 min (336 k-points, light settings) on 4 vCPUs (Intel Xeon).", "r²SCAN relaxation, 3 runs (spin-polarised): from 16 s (8 atoms, 441 k-points, 6 steps) to 67 s (16 atoms, 256 k-points, 9 steps) on 16 vCPUs (AMD EPYC), summing to 1.7 min.", "r²SCAN single point, 11 runs (8 atoms, light settings): from 23 s (336 k-points) to 2.6 min (336 k-points, spin-polarised) on 4 vCPUs (Intel Xeon), summing to 14 min.", "r²SCAN single point, 14 runs (spin-polarised): from 13 s to 48 s (both of those: 16 atoms, 168 k-points, light settings) on 16 vCPUs, summing to 5.5 min.", "r²SCAN single point with band energies (16 atoms, 448 k-points, bands at 225 k-points, spin-polarised): 48 s on 16 vCPUs (AMD EPYC).", "Together these used 3.3 vCPU-hours."]}}